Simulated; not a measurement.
{"material": "monolayer MoS₂ on VSe₂", "family": "contacts to monolayer semiconductors", "design": {"channel": "MoS2", "contact": "VSe2", "face": null}, "system": "monolayer MoS₂ on VSe₂", "channel": "MoS₂", "contact": "VSe₂", "contact_structure": "1T", "contact_face": "(0001)", "method": "One unstrained sheet on a slab of the contact, relaxed in r²SCAN+rVV10 by our DFT code, with 0.1 eV of Gaussian smearing, from a structure that the learned potential PET-MAD had chosen and relaxed. The free sheet's HSE06 band edges, with spin–orbit shifts from r²SCAN in VASP, are placed by the electrostatic potential at the sheet's innermost atoms. The values are the cells' weighted mean.", "check_against_measurements": {"summary": "Against published spectra of 18 monolayers on clean conductors (such as those of Bruix et al.), hole barriers were 0.20 eV off (root mean square, and 0.64 at worst), and the change from one channel to another 0.13 eV off, while three monolayer transistors' electron barriers (Xing et al. and Liu et al.) were 0.16 to 0.63 eV under the calculated ones. The change from one contact to another is much less sure: in those spectra it was 0.23 eV off, no better than predicting no change (0.20), and in devices, mostly of thicker flakes that were calculated as one sheet, it was 0.34 eV off against 0.42, a gain that rests on one laboratory's series, with only 5 of 14 large calculated changes measured at half their size or more. One more measured contact gave no result, as its relaxation didn't settle. A later comparison, with one spectrum each of MoSSe, WSSe, PtTe₂, phosphorene, arsenene and PbI₂ (such as that of Sakano et al.), was worse: their hole barriers were 0.38 eV off (0.73 for phosphorene), and a change of channel 0.41 eV, against 0.73 for predicting none. Beyond those, only the dichalcogenides of Mo and W, PtSe₂, InSe and GaSe were compared. The other properties, the metallic compounds and most of the other contacts weren't.", "properties": {"electron barrier": {"bar": "missed, with an error of 0.23 eV in a change of contact in spectra, against 0.20 for predicting no change, though it met the bar in devices and, over all the spectra, for a change of channel", "least_change_taken_as_resolved": "0.45 eV"}, "hole barrier": {"bar": "missed, with an error of 0.23 eV in a change of contact in spectra, against 0.20 for predicting no change, though it met the bar in devices and, over all the spectra, for a change of channel", "least_change_taken_as_resolved": "0.45 eV"}}, "failed": {"a barrier's change between two contacts, against spectra": "an error in a change of 0.23 eV, against a bar of 0.40 and 0.20 for predicting no change, though it beat that against devices"}}, "limits": "This is an ideal, clean and static contact to an undoped sheet, unlike a metal that is evaporated straight onto one. The free sheet's edges are moved rigidly, which leaves out the contact's screening of the gap and the mixing of their states. Barriers read from transistors can be far lower. Only pure Fe, Co and Ni have spin, and no charge density wave is looked for. The sheet can shift one thin slab's work function by up to about 0.3 eV.", "definitions": "The electron barrier is the sheet's conduction edge less the Fermi level, and the hole barrier the Fermi level less its valence edge. The spacing is between the two facing planes of atoms. The work of separation parts the two without letting either relax.", "free_sheet": {"structure": "2H", "lattice_A": [3.172, 3.172], "ionisation_energy_eV": 6.305, "electron_affinity_eV": 4.228}, "values": {"electron_barrier_eV": 0.973, "hole_barrier_eV": 1.104, "work_function_of_slab_underside_eV": 5.225, "vacuum_level_change_on_adding_sheet_eV": -0.018, "rigid_work_of_separation_J_per_m2": 0.298, "spacing_between_outer_planes_A": 3.396}, "cells": [{"contact_thickness": "2 layers", "contact_strains": [0.0009, 0.0009], "area_A2": 183.02, "weight": 1, "values": {"electron_barrier_eV": 0.973, "hole_barrier_eV": 1.104, "work_function_of_slab_underside_eV": 5.225, "vacuum_level_change_on_adding_sheet_eV": -0.018, "rigid_work_of_separation_J_per_m2": 0.298, "spacing_between_outer_planes_A": 3.396}, "largest_force_eV_per_A": 0.019, "structure_from_learned_potential": {"cell_A": [[-4.758, 13.736, 0.0], [-9.517, -10.989, 0.0], [0.0, 0.0, 29.946]], "symbols": ["Mo", "S", "S", "Mo", "S", "S", "Mo", "S", "S", "Mo", "S", "S", "Mo", "S", "S", "Mo", "S", "S", "Mo", "S", "S", "Mo", "S", "S", "Mo", "S", "S", "Mo", "S", "S", "Mo", "S", "S", "Mo", "S", "S", "Mo", "S", "S", "Mo", "S", "S", "Mo", "S", "S", "Mo", "S", "S", "Mo", "S", "S", "Mo", "S", "S", "Mo", "S", "S", "Mo", "S", "S", "Mo", "S", "S", "Se", "Se", "Se", "Se", "Se", "Se", "Se", "Se", "Se", "Se", "Se", "Se", "Se", "Se", "Se", "Se", "Se", "Se", "Se", "V", "V", "V", "V", "V", "V", "V", "V", "V", "V", "V", "V", "V", "V", "V", "V", "V", "V", "V", "Se", "Se", "Se", "Se", "Se", "Se", "Se", "Se", "Se", "Se", "Se", "Se", "Se", "Se", "Se", "Se", "Se", "Se", "Se", "Se", "Se", "Se", "Se", "Se", "Se", "Se", "Se", "Se", "Se", "Se", "Se", "Se", "Se", "Se", "Se", "Se", "Se", "Se", "V", "V", "V", "V", "V", "V", "V", "V", "V", "V", "V", "V", "V", "V", "V", "V", "V", "V", "V", "Se", "Se", "Se", "Se", "Se", "Se", "Se", "Se", "Se", "Se", "Se", "Se", "Se", "Se", "Se", "Se", "Se", "Se", "Se"], "positions_A": [[-12.329, 3.18, 21.387], [-12.332, 5.011, 22.944], [-12.334, 5.015, 19.831], [-13.918, 5.927, 21.388], [-13.918, 7.758, 22.945], [-13.917, 7.758, 19.831], [-15.503, 8.673, 21.388], [-15.504, 10.506, 22.945], [-15.501, 10.504, 19.832], [-17.088, 11.422, 21.388], [-17.091, 13.253, 22.946], [-17.091, 13.252, 19.83], [-10.746, 5.926, 21.388], [-10.745, 7.759, 22.944], [-10.742, 7.762, 19.842], [-12.333, 8.675, 21.388], [-12.333, 10.506, 22.945], [-12.332, 10.508, 19.83], [-13.918, 11.421, 21.388], [-13.919, 13.254, 22.945], [-13.921, 13.259, 19.839], [-15.507, 14.17, 21.388], [-15.504, 16.001, 22.944], [-15.501, 16.002, 19.83], [-9.156, 8.675, 21.388], [-9.16, 10.506, 22.945], [-9.157, 10.508, 19.829], [-10.746, 11.418, 21.388], [-10.746, 13.252, 22.944], [-10.747, 13.247, 19.834], [-12.331, 14.168, 21.389], [-12.331, 16.002, 22.943], [-12.324, 16.0, 19.834], [-13.917, 16.914, 21.386], [-13.918, 18.747, 22.943], [-13.921, 18.745, 19.832], [-7.575, 11.423, 21.388], [-7.574, 13.255, 22.944], [-7.57, 13.259, 19.834], [-9.16, 14.169, 21.386], [-9.16, 16.0, 22.943], [-9.16, 16.0, 19.828], [-10.743, 16.917, 21.386], [-10.747, 18.748, 22.943], [-10.747, 18.752, 19.829], [-12.333, 19.662, 21.386], [-12.331, 21.494, 22.943], [-12.33, 21.491, 19.83], [-4.402, 11.418, 21.389], [-4.4, 13.253, 22.945], [-4.397, 13.249, 19.84], [-5.986, 14.169, 21.388], [-5.988, 16.001, 22.945], [-5.983, 16.0, 19.83], [-7.574, 16.913, 21.387], [-7.575, 18.747, 22.944], [-7.575, 18.746, 19.841], [-9.161, 19.664, 21.388], [-9.16, 21.496, 22.944], [-9.153, 21.5, 19.833], [-10.746, 22.41, 21.386], [-10.748, 24.242, 22.944], [-10.751, 24.245, 19.834], [-9.266, -7.664, 16.372], [-6.267, -6.221, 16.358], [-9.017, -4.338, 16.37], [-11.775, -2.459, 16.373], [-6.013, -2.892, 16.376], [-8.762, -1.02, 16.365], [-11.521, 0.868, 16.376], [-3.006, -1.452, 16.372], [-5.76, 0.442, 16.371], [-8.524, 2.312, 16.371], [-11.267, 4.191, 16.372], [-0.004, 0.006, 16.364], [-2.757, 1.877, 16.375], [-5.509, 3.755, 16.375], [-8.261, 5.643, 16.372], [-2.5, 5.207, 16.358], [-5.266, 7.081, 16.371], [-8.015, 8.968, 16.374], [-5.003, 10.408, 16.371], [-8.192, -6.074, 14.812], [-5.173, -4.625, 14.82], [-7.925, -2.755, 14.814], [-10.689, -0.866, 14.82], [-4.932, -1.301, 14.822], [-7.681, 0.579, 14.82], [-10.44, 2.452, 14.814], [-1.925, 0.14, 14.818], [-4.673, 2.028, 14.815], [-7.429, 3.902, 14.822], [-10.18, 5.779, 14.817], [-8.426, -9.392, 14.816], [-1.668, 3.46, 14.817], [-4.428, 5.349, 14.819], [-7.187, 7.232, 14.816], [-10.935, -4.186, 14.814], [-4.173, 8.665, 14.818], [-6.924, 10.557, 14.819], [-13.443, 1.011, 14.82], [-10.103, -5.929, 13.266], [-7.094, -4.483, 13.267], [-9.851, -2.601, 13.268], [-12.606, -0.724, 13.272], [-6.844, -1.155, 13.27], [-9.6, 0.72, 13.27], [-12.357, 2.601, 13.269], [-3.842, 0.288, 13.271], [-6.597, 2.169, 13.271], [-9.348, 4.048, 13.27], [-7.345, -7.809, 13.266], [-0.836, 1.733, 13.269], [-3.59, 3.615, 13.268], [-6.346, 5.493, 13.272], [-9.1, 7.375, 13.268], [-3.341, 6.939, 13.267], [-6.094, 8.82, 13.27], [-4.091, -3.035, 13.273], [-5.844, 12.145, 13.269], [-9.266, -7.664, 10.104], [-6.261, -6.218, 10.104], [-9.016, -4.338, 10.104], [-11.771, -2.458, 10.104], [-6.011, -2.892, 10.104], [-8.766, -1.012, 10.104], [-11.52, 0.868, 10.104], [-3.005, -1.446, 10.104], [-5.76, 0.434, 10.104], [-8.515, 2.314, 10.104], [-11.27, 4.193, 10.104], [0.0, 0.0, 10.104], [-2.755, 1.88, 10.104], [-5.51, 3.759, 10.104], [-8.265, 5.639, 10.104], [-2.504, 5.205, 10.104], [-5.259, 7.085, 10.104], [-8.014, 8.965, 10.104], [-5.009, 10.411, 10.104], [-8.181, -6.073, 8.556], [-5.176, -4.627, 8.556], [-7.931, -2.747, 8.556], [-10.686, -0.868, 8.556], [-4.925, -1.301, 8.556], [-7.68, 0.578, 8.556], [-10.435, 2.458, 8.556], [-1.92, 0.145, 8.556], [-4.675, 2.024, 8.556], [-7.43, 3.904, 8.556], [-10.185, 5.784, 8.556], [-8.432, -9.399, 8.556], [-1.67, 3.47, 8.556], [-4.424, 5.35, 8.556], [-7.179, 7.23, 8.556], [-10.936, -4.193, 8.556], [-4.174, 8.676, 8.556], [-6.929, 10.555, 8.556], [-13.44, 1.012, 8.556], [-10.101, -5.928, 7.0], [-7.096, -4.482, 7.0], [-9.851, -2.603, 7.0], [-12.606, -0.723, 7.0], [-6.846, -1.157, 7.0], [-9.6, 0.723, 7.0], [-12.355, 2.603, 7.0], [-3.84, 0.289, 7.0], [-6.595, 2.169, 7.0], [-9.35, 4.049, 7.0], [-7.346, -7.808, 7.0], [-0.835, 1.735, 7.0], [-3.59, 3.615, 7.0], [-6.345, 5.495, 7.0], [-9.1, 7.374, 7.0], [-3.339, 6.94, 7.0], [-6.094, 8.82, 7.0], [-4.091, -3.036, 7.0], [-5.844, 12.146, 7.0]]}, "structure_after_dft": {"cell_A": [[-4.758, 13.736, 0.0], [-9.517, -10.989, 0.0], [0.0, 0.0, 29.946]], "symbols": ["Mo", "S", "S", "Mo", "S", "S", "Mo", "S", "S", "Mo", "S", "S", "Mo", "S", "S", "Mo", "S", "S", "Mo", "S", "S", "Mo", "S", "S", "Mo", "S", "S", "Mo", "S", "S", "Mo", "S", "S", "Mo", "S", "S", "Mo", "S", "S", "Mo", "S", "S", "Mo", "S", "S", "Mo", "S", "S", "Mo", "S", "S", "Mo", "S", "S", "Mo", "S", "S", "Mo", "S", "S", "Mo", "S", "S", "Se", "Se", "Se", "Se", "Se", "Se", "Se", "Se", "Se", "Se", "Se", "Se", "Se", "Se", "Se", "Se", "Se", "Se", "Se", "V", "V", "V", "V", "V", "V", "V", "V", "V", "V", "V", "V", "V", "V", "V", "V", "V", "V", "V", "Se", "Se", "Se", "Se", "Se", "Se", "Se", "Se", "Se", "Se", "Se", "Se", "Se", "Se", "Se", "Se", "Se", "Se", "Se", "Se", "Se", "Se", "Se", "Se", "Se", "Se", "Se", "Se", "Se", "Se", "Se", "Se", "Se", "Se", "Se", "Se", "Se", "Se", "V", "V", "V", "V", "V", "V", "V", "V", "V", "V", "V", "V", "V", "V", "V", "V", "V", "V", "V", "Se", "Se", "Se", "Se", "Se", "Se", "Se", "Se", "Se", "Se", "Se", "Se", "Se", "Se", "Se", "Se", "Se", "Se", "Se"], "positions_A": [[-12.328, 3.182, 21.328], [-12.332, 5.012, 22.884], [-12.335, 5.016, 19.77], [-13.918, 5.929, 21.329], [-13.917, 7.76, 22.884], [-13.918, 7.758, 19.769], [-15.502, 8.674, 21.329], [-15.5, 10.505, 22.884], [-15.5, 10.503, 19.771], [-17.086, 11.422, 21.329], [-17.09, 13.253, 22.885], [-17.091, 13.251, 19.769], [-10.747, 5.927, 21.33], [-10.744, 7.761, 22.885], [-10.74, 7.762, 19.783], [-12.332, 8.676, 21.328], [-12.332, 10.506, 22.884], [-12.332, 10.507, 19.768], [-13.917, 11.423, 21.328], [-13.919, 13.255, 22.885], [-13.922, 13.261, 19.78], [-15.507, 14.172, 21.329], [-15.503, 16.003, 22.884], [-15.501, 16.003, 19.768], [-9.154, 8.676, 21.33], [-9.158, 10.507, 22.886], [-9.156, 10.507, 19.769], [-10.745, 11.418, 21.329], [-10.744, 13.251, 22.885], [-10.747, 13.245, 19.776], [-12.33, 14.169, 21.33], [-12.328, 16.001, 22.885], [-12.322, 16.001, 19.776], [-13.916, 16.915, 21.329], [-13.919, 18.746, 22.885], [-13.922, 18.744, 19.774], [-7.575, 11.426, 21.33], [-7.572, 13.257, 22.885], [-7.571, 13.261, 19.775], [-9.16, 14.17, 21.328], [-9.159, 16.0, 22.884], [-9.161, 16.001, 19.768], [-10.742, 16.919, 21.33], [-10.746, 18.75, 22.886], [-10.748, 18.753, 19.772], [-12.333, 19.662, 21.33], [-12.329, 21.494, 22.885], [-12.329, 21.489, 19.771], [-4.401, 11.418, 21.33], [-4.398, 13.252, 22.885], [-4.396, 13.247, 19.78], [-5.984, 14.171, 21.33], [-5.986, 16.001, 22.885], [-5.984, 16.001, 19.769], [-7.573, 16.913, 21.329], [-7.574, 18.747, 22.885], [-7.578, 18.745, 19.783], [-9.161, 19.667, 21.33], [-9.157, 21.498, 22.885], [-9.152, 21.5, 19.773], [-10.745, 22.411, 21.327], [-10.748, 24.242, 22.885], [-10.753, 24.244, 19.775], [-9.265, -7.664, 16.392], [-6.267, -6.222, 16.356], [-9.016, -4.333, 16.384], [-11.776, -2.452, 16.386], [-6.009, -2.892, 16.388], [-8.757, -1.022, 16.365], [-11.521, 0.871, 16.385], [-3.008, -1.456, 16.376], [-5.756, 0.447, 16.373], [-8.526, 2.314, 16.375], [-11.262, 4.189, 16.381], [-0.005, 0.011, 16.363], [-2.757, 1.876, 16.383], [-5.505, 3.755, 16.385], [-8.255, 5.646, 16.381], [-2.496, 5.21, 16.357], [-5.269, 7.081, 16.376], [-8.012, 8.973, 16.381], [-4.997, 10.408, 16.374], [-8.208, -6.074, 14.819], [-5.174, -4.624, 14.823], [-7.91, -2.764, 14.815], [-10.686, -0.859, 14.823], [-4.94, -1.297, 14.822], [-7.682, 0.584, 14.826], [-10.447, 2.447, 14.814], [-1.939, 0.129, 14.821], [-4.664, 2.039, 14.813], [-7.424, 3.9, 14.823], [-10.164, 5.774, 14.823], [-8.414, -9.379, 14.82], [-1.661, 3.453, 14.821], [-4.426, 5.345, 14.824], [-7.196, 7.247, 14.816], [-10.934, -4.163, 14.819], [-4.174, 8.652, 14.818], [-6.904, 10.558, 14.819], [-13.444, 1.025, 14.823], [-10.107, -5.925, 13.276], [-7.095, -4.488, 13.271], [-9.846, -2.596, 13.273], [-12.606, -0.723, 13.282], [-6.845, -1.155, 13.272], [-9.6, 0.721, 13.271], [-12.357, 2.608, 13.27], [-3.844, 0.288, 13.271], [-6.594, 2.172, 13.274], [-9.346, 4.045, 13.274], [-7.342, -7.805, 13.275], [-0.833, 1.731, 13.279], [-3.583, 3.617, 13.27], [-6.346, 5.496, 13.28], [-9.102, 7.377, 13.269], [-3.339, 6.938, 13.27], [-6.091, 8.82, 13.269], [-4.088, -3.034, 13.282], [-5.841, 12.147, 13.268], [-9.266, -7.664, 10.165], [-6.261, -6.218, 10.165], [-9.016, -4.338, 10.165], [-11.771, -2.458, 10.165], [-6.011, -2.892, 10.165], [-8.766, -1.012, 10.165], [-11.52, 0.868, 10.165], [-3.005, -1.446, 10.165], [-5.76, 0.434, 10.165], [-8.515, 2.314, 10.165], [-11.27, 4.193, 10.165], [0.0, 0.0, 10.165], [-2.755, 1.88, 10.165], [-5.51, 3.759, 10.165], [-8.265, 5.639, 10.165], [-2.504, 5.205, 10.165], [-5.259, 7.085, 10.165], [-8.014, 8.965, 10.165], [-5.009, 10.411, 10.165], [-8.181, -6.073, 8.622], [-5.176, -4.627, 8.622], [-7.931, -2.747, 8.622], [-10.686, -0.868, 8.622], [-4.925, -1.301, 8.622], [-7.68, 0.578, 8.622], [-10.435, 2.458, 8.622], [-1.92, 0.145, 8.622], [-4.675, 2.024, 8.622], [-7.43, 3.904, 8.622], [-10.185, 5.784, 8.622], [-8.432, -9.399, 8.622], [-1.67, 3.47, 8.622], [-4.424, 5.35, 8.622], [-7.179, 7.23, 8.622], [-10.936, -4.193, 8.622], [-4.174, 8.676, 8.622], [-6.929, 10.555, 8.622], [-13.44, 1.012, 8.622], [-10.101, -5.928, 7.061], [-7.096, -4.482, 7.061], [-9.851, -2.603, 7.061], [-12.606, -0.723, 7.061], [-6.846, -1.157, 7.061], [-9.6, 0.723, 7.061], [-12.355, 2.603, 7.061], [-3.84, 0.289, 7.061], [-6.595, 2.169, 7.061], [-9.35, 4.049, 7.061], [-7.346, -7.808, 7.061], [-0.835, 1.735, 7.061], [-3.59, 3.615, 7.061], [-6.345, 5.495, 7.061], [-9.1, 7.374, 7.061], [-3.339, 6.94, 7.061], [-6.094, 8.82, 7.061], [-4.091, -3.036, 7.061], [-5.844, 12.146, 7.061]]}}], "run_times": ["starting structure from the learned potential PET-MAD (177 atoms): 28 s on 16 vCPUs (Intel Xeon).", "r²SCAN+rVV10 relaxation in our DFT code (177 atoms): 839 s on 60 vCPUs (AMD EPYC).", "r²SCAN+rVV10 single point in our DFT code (177 atoms): 261 s on 60 vCPUs (AMD EPYC).", "r²SCAN+rVV10 single points on the whole and its two parts in our DFT code (177 atoms): 222 s on 60 vCPUs (AMD EPYC)."]}